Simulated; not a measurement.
{"formula": "Sc6FeSb2", "space_group": "P-62m", "property": "optical response and colour of a metal", "method": {"name": "r²SCAN", "program": "dft", "known_error": "In our tests on 21 metals, its reflectance near 633 nm missed the measured one by 4 percentage points in the median, but by 19 to 28 in copper, TiN and AuAl₂, and in an earlier test by 38 in VN."}, "notes": ["The spectrum is that of independent particles, without local fields or spin–orbit coupling. The free electrons' damping isn't calculated, but taken as 0.1 eV. The transitions between bands are smeared by 0.1 eV, and their lifetimes, which would smooth peaks and dips, are left out.", "A reflectance is a flat surface's at normal incidence, and the colour is that of its mirror reflection in daylight. They and ε are means over polarisations. The film is free-standing and has that mean ε, and the sunlight is AM1.5G. The sphere is far smaller than the wavelength, and a value for a range is a mean over photon energy.", "These are the figures of the magnetic order that is given, and can change much with that order. The plasma energy and colour can be far off if the moments are false.", "The lowest plasmon is taken as the first energy at which ε₁ rises through zero with an ε₂ under 2, or under 5 if that zero is sharp. The strongest peak of energy loss can lie far higher. Over 8 eV ε₁ often grazes zero, so the plasmon can be many eV wide, and another zero could have counted. Its energy hasn't been tested against measurement.", "The remaining notes are on the crystal's structure and ground state.", "r²SCAN puts the magnetic metals Cr, Fe and Co too low in energy beside many of their compounds, so one that has been made can seem unstable, most of all where that element is among its competing phases.", "r²SCAN can give a metal moments that are too large, or that the real one lacks, and can choose the wrong order."], "values": {"unscreened_plasma_energy_of_free_electrons_eV": 1.76, "least_unscreened_plasma_energy_over_polarisations_eV": 1.68, "polarisation_of_plasmon_and_onset": "along c", "lowest_plasmon_eV": 14.86, "interband_onset_eV": null, "reflectance_percent": {"450 nm": 40, "550 nm": 43, "633 nm": 45, "650 nm": 46}, "permittivity_at_633_nm": {"ε1": 2.4, "ε2": 14}, "interband_ε2": {"0.5 eV": 41, "0.75 eV": 33, "1 eV": 29, "1.25 eV": 25, "1.5 eV": 20, "2 eV": 14, "3 eV": 12, "5 eV": 7.7}, "colour_CIELAB": {"L*": 72, "a*": 2, "b*": 3, "C*": 4}, "sunlight_absorbed_by_an_opaque_piece_percent": 51, "daylight_through_a_10_nm_film_percent": 35, "width_of_hyperbolic_range_eV": 0.0, "absorption_of_a_small_sphere_in_water_um2_per_um3": {"400 to 700 nm": 17, "700 to 1350 nm": 6.3}, "mean_interband_ε2_from_800_to_2500_nm": 29}, "structure": {"cell": {"a": 7.645, "c": 3.948}, "sites": [["Sc", "3f", 0.3917, 0, 0], ["Sc", "3g", 0.7637, 0, 0.5], ["Fe", "1a", 0, 0, 0], ["Sb", "2d", "1/3", "2/3", 0.5]], "relaxed_in": "r²SCAN", "starting_structure": "a measured one from the Crystallography Open Database"}, "ground_state": {"method": "r²SCAN", "program": "dft", "energy_above_hull_meV_per_atom": 19, "magnetic_order": "ferromagnetic"}, "notes_on_the_results": {"notes": ["The free electrons' plasma energy is 1.76 eV (1.7 across c and 1.9 along c). The plasmon is given for light polarised along c, where the crystal conducts best. That polarisation's ε₁ first rises through zero at 0.47 eV, but with an ε₂ of 35 that is too damped to count as a plasmon. The lowest zero that is sharp, or has little loss, is the plasmon at 14.86 eV.", "For light polarised along c, the ε₂ of the transitions between bands is already over 1 at 0.3 eV, the lowest energy that is looked at, so no onset is given. A clear window, in which it stays under 1 just above the plasmon, is looked for only where the plasmon lies under 5 eV.", "At 633 nm, depending on the polarisation, it reflects 47% across c and 42% along c, a contrast of 5 points.", "The absorption of a small sphere of it in water has no strong, clear peak between 0.5 and 5 eV, but rises to 56 μm² per μm³ by 5 eV. The sphere's plasmon needs ε₁ near −3.5 and a small ε₂.", "From 4.18 eV to 4.61 eV, ε₁ is negative for one polarisation and positive for another, and that is the widest of several such stretches. But to count as hyperbolic it has to be larger in size than ε₂ in both, and no such range is 0.05 eV wide. Within that stretch it comes nearest at 4.39 eV, where ε is −1.2 + 8.5i across c and 1.1 + 8.5i along c."]}, "run_times": {"this_property": ["r²SCAN single point with independent-particle optics (9 atoms, 624 k-points, 92 empty bands, spin-polarised): 39 min on 4 vCPUs (AMD EPYC)."]}}